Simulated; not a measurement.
{"formula": "Ge3O4", "space_group": "P4_2/mbc", "property": "point defect", "of": {"defect": "O vacancy", "site": ["O", "8g", 0.3317, 0.8317, 0.25]}, "method": {"name": "r²SCAN supercell at one k-point, searched from several starting structures in PBEsol, corrected for its size, and set against HSE06's band edges", "program": "VASP 6.6.1, with our DFT code for the band edges and the permittivity, and pydefect 0.10.1 for the correction", "known_error": "Seven anion vacancies' levels were 0.6 eV from measured ones on average; formation energies were 0.5 eV off for Schottky and Frenkel pairs, nearly all in halides, and a like calculation of neutral oxygen vacancies was 0.8 eV off."}, "notes": ["The remaining notes are on the crystal's structure and ground state.", "The gap in r²SCAN is typically 20 to 30% too narrow, by our tests."], "caution": "Some of these results are doubtful; see the notes after them.", "values": {"host_band_gap_eV": 3.18, "stable_charges": [2, 1, 0, -1, -2], "further_charges_may_be_stable": true, "transition_levels": [{"charges": "+2/+1", "above_valence_band_eV": 0.61, "below_conduction_band_eV": 2.56}, {"charges": "+1/0", "above_valence_band_eV": 1.11, "below_conduction_band_eV": 2.07}, {"charges": "0/-1", "above_valence_band_eV": 2.15, "below_conduction_band_eV": 1.03}, {"charges": "-1/-2", "above_valence_band_eV": 2.27, "below_conduction_band_eV": 0.91}], "formation_energy_with_fermi_level_at_valence_band_top_eV": {"+2": 0.02, "+1": 0.64, "0": 1.75, "-1": 3.9, "-2": 6.17}, "formation_energy_with_fermi_level_in_mid_gap_eV": 1.75, "growth_for_these_energies": {"favours_the_defect": "most", "chemical_potentials_from_elements_at_0_K_eV": {"O": -2.73}, "in_equilibrium_with": ["the phases into which the crystal would decompose, in its place", "elemental Ge", "solid GeO₂ from the Materials Project"]}, "unpaired_electrons": {"+2": 0, "+1": 1, "0": 0, "-1": 1, "-2": 0}, "capture_of_a_carrier": {"charge_before": 1, "captures": "electron", "zero_phonon_line_eV": 2.07, "relaxation_energy_eV": 0.94, "mean_phonon_energy_meV": 35, "huang_rhys_factor": 26.5, "classical_barrier_to_nonradiative_capture_eV": 0.34, "emission_peak_if_radiative_eV": 1.13, "emission_width_at_300_K_eV": 0.56}}, "structure": {"cell": {"a": 8.042, "c": 5.641}, "sites": [["Ge", "4d", 0, 0.5, 0.25], ["Ge", "8h", 0.148, 0.1674, 0], ["O", "8g", 0.3317, 0.8317, 0.25], ["O", "8h", 0.1023, 0.6203, 0]], "relaxed_in": "r²SCAN", "starting_structure": "a guess, made by putting other elements into another crystal's structure, and relaxing or resizing it with learned potentials"}, "ground_state": {"method": "r²SCAN", "program": "our DFT code", "energy_above_hull_meV_per_atom": 100, "magnetic_order": "none"}, "notes_on_the_results": {"notes": ["Charges from +2 to −2 were calculated, in a supercell of 56 atoms whose images lie 9.8 Å apart. There, at one mean-value k-point, away from Γ, VASP relaxed 17 defect structures with PBEsol, and then, with r²SCAN, the best at each charge that the defect held. A relaxation stops, often at its first step in the second functional, once it is predicted to gain under 4 meV more in the first or 8 meV in the second, and that gain is counted. One that runs out of steps may have up to 50 meV left. The size correction (after Kumagai and Oba) uses a static permittivity of 12.1 to 15.7 by axis. Of two sites it is on the one that is lowest at a charge of 0, by 0.10 eV in PBEsol. Its other charges were started only there, and on another site its levels may differ.", "Aligned by the mean electrostatic potential, HSE06's valence-band top lies 0.34 eV below r²SCAN's, and its conduction-band bottom 0.37 eV above r²SCAN's, whose gap is 2.47 eV with the supercell's settings. Unless it is said below, a deep level stays put while those edges move, so its depth changes by that edge's shift.", "At a charge of 0, its 3 nearest Ge (at first 1.91 to 1.94 Å away) move about 0.15 Å inwards. At a charge of −1, with one unpaired electron and 59% of the atoms' spin on three Ge, its 3 nearest Ge (at first 1.91 to 1.94 Å away) move by up to 0.5 Å inwards. At a charge of +1, with one unpaired electron and 63% of the atoms' spin on two Ge, its 3 nearest Ge (at first 1.91 to 1.94 Å away) move by up to 0.3 Å outwards and 0.2 Å inwards. At a charge of +2, its 3 nearest Ge (at first 1.91 to 1.94 Å away) move by up to 0.4 Å outwards and 0.2 Å inwards. At a charge of −2, one Ge atom nearby moves 1.0 Å towards the site, and then has 2 O at 2.15 to 2.35 Å and 1 Ge at 2.53 Å.", "These energies put the crystal 100 meV per atom above its competing phases of other formulas, so it is taken as level with them, which narrows the chemical potentials' range or fixes them.", "At a charge of +1 the defect can capture an electron from the conduction-band bottom, which frees 2.07 eV. The atoms then move, by 5.2 amu^½ Å in mass-weighted distance, and give 0.94 eV to phonons, so the emission peaks at 1.13 eV. Of that relaxation, 0.28 eV is the correction for the cell's size, mostly for the ions' polarisation beyond it. The motion and its forces are only those within the cell. By the forces that set off that motion, the phonons' mean energy is 35 meV, and so the Huang–Rhys factor is 26. That makes the band 0.43 eV wide at half its height in the cold, and 0.56 eV at 300 K. The two states' parabolas cross 0.34 eV up, which is the classical barrier to capture without light. Any error in HSE06's gap passes into these energies. Stiff modes rule the phonons' mean energy, so the Huang–Rhys factor is a lower bound. In our tests in GaN, this method's emission peaks were 0.15 to 0.9 eV too low.", "A separate search, for the crystal's doping limits, found this defect lower, with a formation energy at the valence-band top of 5.96 eV at a charge of −2 and 11.18 eV at −4, though perhaps on another site. So a stable charge or a level may be missing or wrong here.", "O₂ is taken as no richer than at 1000 K and 1 bar, and all else is at 0 K. With the Fermi level less than 0.09 eV below the conduction-band bottom its energy is below zero, so it would form until it had pushed the Fermi level back. No growth is in equilibrium with so unstable a crystal. Its own atoms' chemical potentials are on average 0.10 eV higher than those that are used, and one element's may be many times that, which would shift the formation energies, but not the levels.", "The charge −1 is stable by only 0.06 eV, which is within this method's error, so it may not be stable at all. Only the nearest neighbours are listed, so longer bonds may be left out. HSE06 often makes so wide a gap too narrow, by a few tenths of an eV or, in the widest, by over 2 eV, so levels may lie further from one edge or both than is given, and one just inside the true gap may be missed. The edges' error also passes into the formation energies of charged states, and of those with a shallow or localised carrier.", "The remaining notes are on the crystal's structure and ground state.", "The crystal's relaxation began in space group Pbam with 28 atoms in the primitive cell, and ended within 0.03 Å of the higher symmetry of space group P4_2/mbc.", "Learned potentials relaxed some other structures of this formula and put them higher, and DFT didn't calculate them, so one may still be lower."]}, "run_times": {"this_property": ["Our DFT code, r²SCAN single point (28 atoms, 24 k-points): 12 s on 4 vCPUs (Intel Xeon).", "Our DFT code, HSE06 single point with band energies (28 atoms, 36 k-points, bands at 1 k-point): 1.7 min on 16 vCPUs (Intel Xeon).", "Our DFT code, r²SCAN single point with band energies (28 atoms, 54 k-points, bands at 4 k-points): 13 s on 4 vCPUs (Intel Xeon).", "Our DFT code, r²SCAN DFPT Γ-point phonons, permittivity and Born charges with their ground state (28 atoms, 48 k-points, further k-points of its own for the field's response): 97 s on 16 vCPUs (AMD EPYC).", "pydefect, finite-size charge corrections, 17 runs: 2 to 3 s each on 4 vCPUs, summing to 36 s.", "Its runs, timed or not, include those on the perfect crystal, and any on an element, but not those behind its hull of competing phases."]}}